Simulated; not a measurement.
{"formula": "Sr2PbNiO5", "space_group": "Cmc2_1", "property": "band gap", "method": {"name": "HSE06, without phonons or spin–orbit coupling, but for the values that name the coupling", "program": "dft", "known_error": "In our tests on 44 magnetic insulators of 3d metals, HSE06 missed the measured gap, mostly an edge of absorption, by 0.7 eV on average, and was usually too wide."}, "notes": ["Whether the gap is direct is judged in the zone of the magnetic cell, which is twice as large as the crystal's primitive cell and folds its bands.", "That is with the moments along c, and is only an estimate, since a magnet's band edges may be other states in the two methods.", "The remaining notes are on the crystal's structure and ground state.", "r²SCAN+U can choose the wrong magnetic order, or give one to a crystal that really has none."], "values": {"band_gap_eV": 1.58, "gap_type": "direct", "least_direct_gap_eV": 1.58, "band_gap_with_spin_orbit_eV": 1.6, "sizes_of_the_largest_moments_within_atomic_spheres_μB": {"Ni": 1.64}}, "structure": {"cell": {"a": 3.39, "b": 13.767, "c": 11.051}, "sites": [["Sr", "4a", 0, 0.0894, 0], ["Sr", "4a", 0, 0.138, 0.3651], ["Pb", "4a", 0, 0.2134, 0.649], ["Ni", "4a", 0, 0.465, 0.2307], ["O", "4a", 0, 0.058, 0.6324], ["O", "4a", 0, 0.2737, 0.0137], ["O", "4a", 0, 0.3164, 0.277], ["O", "4a", 0, 0.3674, 0.679], ["O", "4a", 0, 0.4917, 0.8938]], "relaxed_in": "r²SCAN+U (U = 2.4 eV on Ni)", "starting_structure": "a calculated one from the Alexandria database"}, "ground_state": {"method": "r²SCAN+U", "program": "dft", "energy_above_hull_meV_per_atom": 98, "band_gap_eV": 0.84, "band_gap_with_spin_orbit_eV": 0.86, "magnetic_order": "antiferromagnetic"}, "notes_on_the_results": {"notes": ["The gap with spin–orbit coupling is HSE06's, plus the 0.02 eV that the coupling adds to the gap in r²SCAN+U on this structure."]}, "run_times": {"this_property": ["HSE06 single point with band energies (36 atoms, 12 k-points, bands at 6 k-points, spin-polarised): 3.1 min on 16 vCPUs (Intel Xeon)."]}}